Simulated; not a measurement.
{"formula": "BaLa2PtO5", "space_group": "P4/mbm", "property": "orbital make-up of the electronic states", "method": {"name": "r²SCAN, with Löwdin's projections of the states", "program": "our DFT code", "known_error": "In our tests on 61 crystals, our DFT code and VASP agreed within 0.05 eV on a centre and 1 point on a share nine times in ten, but another choice of orbitals often changes a share by 10 to 60% of itself, and typically moves a centre by 0.1 eV, or by 0.3 for an early metal's d and 0.7 for a metal's p."}, "notes": ["Our DFT code projects the states on free atoms' orbitals, made orthogonal by Löwdin's method, and our own script averages over energy, so counts and shares are approximate.", "A shell's centre is the mean energy of the middle 80% of its filled states, over all its element's atoms, and its marks are the means around their 10% and 90% points. Its count includes its share of the bonds, so a formally empty shell has one too.", "What a shell has below the lowest energy that is counted, as in the 2s bands of N, O and F, is left out, so its count can be short.", "Energies are from the valence-band top, and states are counted down to −12 eV, or −17 for Ba 5p. A shell may have gaps between its marks, so its centre is a mean and needn't be a level. Weight in a distant band can pull a mark far out, and the centre too.", "The shares of the highest filled and the lowest empty state are means over any states that are degenerate with them. Those within 0.3 eV can differ, since a flatter band nearby can outweigh that state.", "The rest of the states lies in shells that aren't named, such as most elements' outer s, or in no orbital, as between the atoms. Most metals' empty p shells aren't projected on, so their neighbours' counts and shares take in part of that weight.", "The empty d shell of Ba is projected on for the shares, and not for the counts.", "The d shells of Ba and La are wide enough to take in part of the neighbours' states, so their weight in the filled states can be too high.", "The f shell of La is empty in the free atom, so its count is mixed in from other states, and its weight in the filled states depends much on the projection.", "r²SCAN puts the empty f levels of La too low, so their share of the lowest empty states can be too high.", "These states are calculated without spin–orbit coupling, which would split Ba 5p and Pt 5d.", "The remaining notes are on the crystal's structure and ground state.", "In our tests on compounds of Rh, Ir, Pd, Pt or Au with oxygen or a halogen, the gap in r²SCAN was typically 30 to 50% narrower than HSE06's, which may itself be too wide.", "With spin–orbit coupling a gap in r²SCAN is usually too narrow, so it needn't be nearer the real one than the gap without."], "structure": {"cell": {"a": 6.908, "c": 5.945}, "sites": [["Ba", "2a", 0, 0, 0], ["La", "4h", 0.1753, 0.6753, 0.5], ["Pt", "2d", 0, 0.5, 0], ["O", "2b", 0, 0, 0.5], ["O", "8k", 0.3586, 0.8586, 0.2465]], "relaxed_in": "r²SCAN", "starting_structure": "a measured one from the Crystallography Open Database"}, "values": {"filled_shells": {"Ba 5p": {"electrons_per_atom": 5.9, "centre_eV": -12.26, "lower_mark_eV": -12.3, "upper_mark_eV": -11.8}, "La 5d": {"electrons_per_atom": 1.2, "centre_eV": -3.28, "lower_mark_eV": -5.3, "upper_mark_eV": -1.3}, "La 4f": {"electrons_per_atom": 0.2, "centre_eV": -2.29, "lower_mark_eV": -4.4, "upper_mark_eV": -0.5}, "Pt 5d": {"electrons_per_atom": 8.3, "centre_eV": -2.56, "lower_mark_eV": -5.5, "upper_mark_eV": -0.4}, "O 2p": {"electrons_per_atom": 4.9, "centre_eV": -2.97, "lower_mark_eV": -5.2, "upper_mark_eV": -1.0}}, "shares_within_0.3_eV_of_the_valence_band_top_percent": {"Pt 5d": 53, "O 2p": 39, "La 5d": 3, "Ba 5d": 2, "La 4f": 2, "the rest": 2}, "shares_within_0.3_eV_of_the_conduction_band_bottom_percent": {"Ba 5d": 35, "La 5d": 27, "La 4f": 11, "O 2p": 9, "Pt 5d": 5, "the rest": 12}, "shares_of_the_highest_filled_state_percent": {"Pt 5d": 55, "O 2p": 40, "Ba 5d": 4, "La 5d": 1, "the rest": 1}, "shares_of_the_lowest_empty_state_percent": {"Ba 5d": 43, "La 5d": 29, "La 4f": 9, "O 2p": 7, "the rest": 11}}, "ground_state": {"method": "r²SCAN", "program": "our DFT code", "energy_above_hull_meV_per_atom": 0, "magnetic_order": "none"}, "notes_on_the_results": {"notes": ["The highest energy at which Ba 5p holds most of the states is −12.02 eV, and the next band begins 6.00 eV above that."]}, "run_times": {"this_property": ["Our DFT code, r²SCAN single point with density of states, 2 runs (18 atoms, 80 k-points, 640-point k-mesh for the density of states): 14 to 26 s each on 16 vCPUs (AMD EPYC).", "Of these, the runs added for the analysis of the shells used 3.7 vCPU-minutes.", "Of these, the runs added for the analysis of the band edges used 6.9 vCPU-minutes."]}}